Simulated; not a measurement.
{"formula": "UCoGa", "space_group": "P-62m", "property": "surface energy and work function", "of": {"face": "(1 0 -1 0)", "terminations": ["Ga, with Co at 0.57 Å beneath it as cut", "UCoGa, with Ga at 1.35 Å beneath it as cut"]}, "method": {"name": "r²SCAN on a slab", "program": "dft", "known_error": "In our r²SCAN tests on four faces of Fe and Ni, work functions were 0.25 to 1.0 eV too low, and Fe's mean surface energy matched measurement; other magnets' are untested."}, "notes": ["The slab was started in the crystal's magnetic order, and no other was tried at the face.", "Its f electrons can settle in other orbitals than the crystal's, which isn't checked directly. In our tests that moved a metal's surface energy by about 0.1 J/m², and made an oxide's far too high.", "The surface stress is rough: in our test on one face of a metal, it went from 0.8 to 1.9 N/m with the mesh and the thickness.", "The moments are sizes, for each element's outermost atoms, however deep those lie. Each is within a sphere whose radius is about 0.4 of its atom's shortest bond, so a change in that bond at the face changes the value by that alone.", "The cut breaks 15.3 U–Ga (3.15 Å), 11.5 Co–Ga (2.51 to 2.60 Å), 11.5 U–Co (2.79 to 2.83 Å), 7.7 Ga–Ga (2.70 Å) and 7.7 U–U (3.42 Å) bonds per nm², for the two new faces together.", "The slab's two sides differ, so its energy and stress are their means, and any pair of numbers is in the order of the terminations.", "The slab is bare and stoichiometric. A learned potential (PET-OMat) chose its cut and starting positions, from which r²SCAN relaxed it, with its middle held. A reconstruction may have been missed, and no other thickness was tried.", "The values leave out spin–orbit coupling.", "The remaining notes are on the crystal's structure and ground state.", "A partly filled 5f shell has several states in r²SCAN, and a calculation can end in one that is up to 0.1 eV per atom above the lowest, with another gap and another ranking of the magnetic orders. In our tests, r²SCAN's volumes for metals with moments on uranium ran from 4% too small to 7% too large.", "DFT can miss strong correlation in the 5f bands of uranium, so the real states at the Fermi level may be quite different.", "r²SCAN can give a metal moments that are too large, or that the real one lacks, and can choose the wrong order."], "caution": "Some of these results are doubtful; see the notes after them.", "structure": {"cell": {"a": 6.631, "c": 3.931}, "sites": [["U", "3f", 0.4272, 0, 0], ["Co", "1a", 0, 0, 0], ["Co", "2d", "1/3", "2/3", 0.5], ["Ga", "3g", 0.7652, 0, 0.5]], "relaxed_in": "r²SCAN", "starting_structure": "a calculated one from the Materials Project", "slab": {"atoms": 18, "thickness_A": 11.5, "surface_cell": {"a": 3.93, "b": 6.63, "gamma": 90.0}}}, "values": {"mean_surface_energy_J_per_m2": 1.68, "work_function_eV": [4.31, 3.24], "mean_tensile_surface_stress_averaged_over_directions_N_per_m": 1.1, "outer_atoms_move_out_from_slab_middle_A": [{"Ga": 0.04}, {"U": 0.02, "Co": -0.45, "Ga": 0.04}], "moment_within_spheres_of_topmost_atoms_μB": [{"Co": 0.72, "U": 2.3}, {"Co": 0.27, "U": 2.47}], "their_moment_within_spheres_in_the_crystal_μB": [{"Co": 0.75, "U": 1.81}, {"Co": 0.65, "U": 1.81}]}, "ground_state": {"method": "r²SCAN", "program": "dft", "energy_above_hull_meV_per_atom": 0, "magnetic_order": "ferrimagnetic"}, "notes_on_the_results": {"notes": ["Those differ slightly, which adds to the error of any difference between the runs, and can by itself fail a check.", "Another cut of this face gives 1.73 J/m².", "The remaining notes are on the crystal's structure and ground state.", "The ground state's moments on uranium are the spins alone, without the orbital moments that spin–orbit coupling brings. The real moments on uranium, and their order, may be quite different, and in many such metals they vanish."]}, "run_times": {"this_property": ["The learned potential PET-OMat, first guess at the structure, which DFT may not use (9 atoms): 10 s on 4 vCPUs (AMD EPYC).", "The learned potential PET-OMat, screening and relaxations of candidate slabs, 3 runs (at most 96 atoms): from 35 s (1 face) to 3.0 min (11 faces) on 16 vCPUs, summing to 4.5 min.", "r²SCAN relaxation in a fixed cell (45 atoms, 25 k-points, spin-polarised, cell with vacuum, 6 steps): 2.5 min on one H100 GPU.", "r²SCAN single point (45 atoms, 64 k-points, spin-polarised, cell with vacuum): 2.4 min on one H100 GPU.", "r²SCAN single point, 2 runs (9 atoms, spin-polarised): 5.3 min (1,512 k-points) and 9.4 min (1,664 k-points) on 16 vCPUs.", "r²SCAN relaxation in a fixed cell, 2 runs (spin-polarised, cell with vacuum): 2.9 min (18 atoms, 60 k-points, 5 steps) and 9.1 min (36 atoms, 30 k-points, 7 steps) on 16 vCPUs (Intel Xeon).", "r²SCAN relaxation in a fixed cell (27 atoms, 36 k-points, spin-polarised, cell with vacuum, 5 steps): 2.7 min on 4 vCPUs (Intel Xeon 6975P-C).", "r²SCAN single point, 5 runs (spin-polarised): from 51 s (9 atoms, 1,377 k-points) to 6.9 min (36 atoms, 70 k-points, cell with vacuum) on 16 vCPUs (Intel Xeon), summing to 19 min.", "Together these used 14 vCPU-hours and 5.0 min of an H100.", "These runs were for 4 cuts of its faces together."]}}